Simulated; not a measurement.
{"material": "I4/mcm W₂B(001) on R32 Ni₃S₂(10-11)", "family": "joints between two conductors", "design": {"substrate": "Ni3S2", "film": "W2B", "fit": 1}, "method": "One abrupt interface between two stoichiometric slabs in vacuum, at 0 K, with the film strained to the substrate. Indices are on the axes of each space group's standard setting. Each crystal was relaxed beforehand in r²SCAN+rVV10 in VASP. The learned potential PET-MAD ranked its faces and endings, and with D3 chose the arrangement, and but for magnetic metals and some other magnets set the film's thinning and inner displacements and each slab's far face, which DFT holds as they are. r²SCAN+rVV10 in our DFT code (PAW, 480 eV, dipole correction) relaxed up to 6 Å on each side of the interface, and the same atoms of each slab alone, for up to three pairs of endings. The values are those of the pair with the highest work of separation less the cost of its two cuts, which is the potential's less what the bare slabs gain in DFT.", "check_against_measurements": {"summary": "The works were compared with published values for 30 pairs. The 6 pairs of solid elements, whose values rest on estimated surface energies, were 0.27 J/m² off (root mean square), but the 24 of a metal on a carbide, nitride or boride, mostly measured as liquid drops and then raised by 28% (the median by which the solid metals' calculated surface energies exceed their liquids' measured surface tensions), were 1.3 J/m² too high on average, and their differences hardly beat predicting none (1.15 against 1.26 J/m²). The work functions of 41 faces, nearly all of elements, were 0.31 eV off, and 0.11 eV too low on average. Works between other compounds, and the distance, are unchecked. About a fifth of the library was added after this comparison: most of its magnets, ordered alloys and semimetals, every crystal of over 24 atoms, and those with Pr, Nd or a noble gas.", "properties": {"work of separation": {"bar": "missed, with an error in a change of 1.18 J/m², against a bar of 0.45 and 1.44 for predicting no change", "least_change_taken_as_resolved": "1.45 J/m²"}, "contact potential": {"bar": "missed, with an error in a change of 0.41 eV, against a bar of 0.30 and 0.82 for predicting no change", "least_change_taken_as_resolved": "0.45 eV"}}}, "warnings": ["Nothing tests how far the two crystals would react in time, or whether this interface could be grown. Other faces, endings or oxygen contents can give very different values."], "substrate": {"formula": "Ni3S2", "space_group": "R32", "lattice_lengths_A": [5.659, 5.659, 7.032], "face": "(10-11)", "cells_in_the_ending": 1, "outer_planes_before_relaxing": "NiS, Ni at 1.0 Å, NiS at 2.0 Å", "on_the_relaxed_bare_face": "each element's outermost atom lies at a depth of 0.0 Å for S and 0.1 Å for Ni", "bare_work_function_eV": 4.69}, "film": {"formula": "W2B", "space_group": "I4/mcm", "lattice_lengths_A": [5.542, 5.542, 4.753], "face": "(001)", "cells_in_the_ending": 1, "outer_planes_before_relaxing": "W₄, B₂ at 1.2 Å, W₄ at 2.4 Å", "on_the_relaxed_bare_face": "each element's outermost atom lies at a depth of 0.0 Å for W and 0.7 Å for B", "note": "The lattice lengths are the unstrained crystal's, and the bare levels the strained film's.", "bare_work_function_eV": 5.04}, "fit": "1 cell of W₂B(001) on 2 of Ni₃S₂(10-11), with [100] along [1-210], in 32.3 Å² and 60 atoms; the film is strained by +3.1% and +2.1% in the plane and −1.6% along its normal", "values": {"work_of_separation_J_per_m2": 3.96, "shortest_distance_across_A": 2.29, "contact_potential_eV": 0.34}, "standard_errors": {}, "definitions": {"work_of_separation_J_per_m2": "The energy to part the interface into two relaxed slabs, with the film still strained.", "shortest_distance_across_A": "The shortest distance between an atom of the substrate and one of the film.", "contact_potential_eV": "The film's work function less the substrate's, on the bare faces that join."}, "search": ["the learned potential PET-MAD, with D3's dispersion, relaxed 48 placings of 3 pairs of endings, and has a work of separation of 4.27 J/m² for this one", "Ni₃S₂ ends, before relaxing and in one cell of its face, in NiS, Ni at 1.0 Å, NiS at 2.0 Å", "W₂B ends, before relaxing and in one cell of its face, in W₄, B₂ at 1.2 Å, W₄ at 2.4 Å"], "other_endings": ["in the same DFT with W₂B ending in B, W₄ at 1.2 Å, B₂ at 2.4 Å (the cut goes through a plane of B₂, and leaves it partly filled, with B), which ranks 1.15 J/m² behind: contact potential +0.22 eV and work of separation 2.90 J/m², with a bare work function of 4.91 eV for W₂B and B–Ni nearest across (its joined cell's furthest atom, of B, moved 0.71 Å)"], "bonding": "shortest distance across 2.29 Å (W–S, the film's atom first); contacts within 1.17 times their covalent radii and 0.7 Å of both atoms' shortest: W–S 12.4 per nm² at 2.29–2.55 Å, W–Ni 27.8 per nm² at 2.65–2.84 Å", "structure": {"cell_A": [[-3.982, 4.021, 0.0], [-4.06, -4.021, 0.0], [0.0, 0.0, 35.84]], "symbols": "Ni S Ni S Ni Ni S Ni S Ni Ni S Ni S Ni Ni S Ni S Ni Ni S Ni S Ni Ni S Ni S Ni B B W W W W B B W W W W B B W W W W B B W W W W B B W W W W", "substrate_atoms": 30, "positions_from_the_learned_potential_A": [[-1.01, 0.22, 7.14], [-3.01, 1.05, 7.01], [-6.98, -0.95, 8.0], [-4.96, -0.92, 9.03], [-3.9, 1.11, 9.1], [-0.97, 0.04, 11.03], [-2.95, 1.04, 11.08], [-6.99, -0.99, 12.06], [-5.0, -0.96, 13.05], [-3.98, 1.05, 13.09], [-1.02, 0.01, 15.05], [-2.99, 1.03, 15.07], [-2.97, 2.98, 16.33], [-5.01, -1.03, 17.07], [-4.0, -2.98, 17.22], [-5.03, 0.22, 7.14], [-3.05, -2.97, 7.01], [-2.96, -0.95, 8.0], [-0.94, -0.92, 9.03], [-3.94, -2.91, 9.1], [-4.99, 0.04, 11.03], [-6.98, 1.04, 11.08], [-2.97, -0.99, 12.06], [-4.95, 3.05, 13.03], [-4.04, -2.98, 13.07], [-5.08, 0.01, 15.06], [-7.08, 0.94, 15.06], [-3.1, -1.04, 15.98], [-5.17, 2.72, 16.78], [-3.97, 0.96, 17.26], [-3.88, -3.01, 28.81], [-3.84, 1.01, 28.83], [-5.86, 0.39, 28.15], [-1.83, 1.63, 28.15], [-4.44, 3.03, 28.16], [-3.24, -1.0, 28.15], [-3.84, 1.02, 26.96], [-3.88, -3.01, 26.92], [-1.84, 0.37, 25.85], [-5.84, 1.66, 25.85], [-4.5, -0.98, 25.85], [-3.18, 3.01, 25.85], [-3.88, -3.01, 24.71], [-3.84, 1.01, 24.59], [-5.87, 0.36, 23.51], [-1.81, 1.67, 23.52], [-4.49, 3.04, 23.52], [-3.21, -1.01, 23.51], [-3.84, 1.0, 22.4], [-3.88, -3.0, 22.29], [-1.84, 0.36, 21.18], [-5.82, 1.66, 21.17], [-4.49, -0.98, 21.15], [-3.14, 3.0, 21.24], [-3.9, -3.0, 20.1], [-3.87, 1.0, 19.99], [-5.96, 0.36, 18.89], [-1.88, 1.62, 18.91], [-4.4, 3.08, 18.9], [-3.21, -1.03, 18.87]], "relaxed_positions_A": [[-1.01, 0.22, 7.14], [-3.01, 1.05, 7.01], [-6.98, -0.95, 8.0], [-4.96, -0.92, 9.03], [-3.9, 1.11, 9.1], [-0.97, 0.04, 11.03], [-2.95, 1.04, 11.08], [-6.99, -0.99, 12.06], [-4.99, -0.97, 13.06], [-3.98, 1.05, 13.09], [-1.01, 0.01, 15.04], [-3.0, 1.0, 15.09], [-2.95, 2.94, 16.22], [-5.02, -1.03, 17.11], [-4.0, -3.04, 17.2], [-5.03, 0.22, 7.14], [-3.05, -2.97, 7.01], [-2.96, -0.95, 8.0], [-0.94, -0.92, 9.03], [-3.94, -2.91, 9.1], [-4.99, 0.04, 11.03], [-6.98, 1.04, 11.08], [-2.97, -0.99, 12.06], [-4.95, 3.04, 13.03], [-4.02, -2.98, 13.07], [-5.04, 0.03, 15.1], [-7.06, 0.95, 15.08], [-3.06, -1.04, 16.08], [-5.07, 2.8, 16.8], [-3.97, 1.0, 17.4], [-3.89, -3.01, 28.87], [-3.85, 1.01, 28.89], [-5.87, 0.39, 28.21], [-1.84, 1.63, 28.21], [-4.45, 3.02, 28.21], [-3.25, -1.0, 28.21], [-3.85, 1.01, 27.02], [-3.89, -3.01, 26.98], [-1.86, 0.37, 25.91], [-5.85, 1.65, 25.91], [-4.51, -0.98, 25.91], [-3.19, 3.01, 25.91], [-3.89, -3.01, 24.77], [-3.85, 1.01, 24.64], [-5.91, 0.37, 23.58], [-1.81, 1.67, 23.58], [-4.5, 3.06, 23.59], [-3.23, -1.04, 23.56], [-3.85, 1.01, 22.55], [-3.89, -3.01, 22.27], [-1.9, 0.36, 21.24], [-5.79, 1.64, 21.23], [-4.5, -0.93, 21.21], [-3.17, 2.95, 21.28], [-3.9, -3.0, 20.25], [-3.9, 1.0, 19.86], [-6.04, 0.36, 18.93], [-1.85, 1.62, 18.97], [-4.48, 3.12, 18.98], [-3.22, -1.11, 18.91]], "largest_force_eV_per_A": 0.036}, "run_times": ["structure search with the learned potential PET-MAD and D3 (60 atoms): 130 s on 16 vCPUs (Intel Xeon).", "r²SCAN+rVV10 relaxation of a slab in our DFT code, 5 runs (30 to 60 atoms): 35 to 244 s each on 16 vCPUs (AMD EPYC).", "r²SCAN+rVV10 single point of a slab in our DFT code, 5 runs (30 to 60 atoms): 17 to 88 s each on 16 vCPUs (AMD EPYC, Intel Xeon)."]}